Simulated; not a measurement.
{"property": "formation energy and charge levels of a defect in a 2D semiconductor or insulator", "host": "monolayer MoS₂ (2H)", "formula": "MoS2", "defect": "C on a site of S beside C on a site of S across the layer", "symbol": "C_S–C_S(across)", "series": ["Atoms on a site of S, beside another of the same across the layer, in monolayer MoS₂, with what is put in changing", "Monolayers with C on the site of an anion beside C on the site of an anion across the layer, with the host changing"], "method": "Plane-wave PAW DFT in our DFT code, on a free-standing monolayer that repeats only in its plane, with no symmetry and no vibrations. r²SCAN+rVV10 made 76 rough relaxations in a cell of 48 sites at one k-point, from different sites, remade bonds, random moves and net spins, and from the lowest neutral shapes among 120 relaxations in the learned potential PET-MAD and in another. r²SCAN+rVV10 relaxed the lowest few at each charge in the main cell of 108 sites at Γ, and HSE06, which has no dispersion here, relaxed the lowest few of those, and each charge's shape at the next. r²SCAN+rVV10 also tried HSE06's lowest. rev-vdW-DF2 relaxed only r²SCAN+rVV10's lowest, or failing that HSE06's. Each of these three functionals has its own lattice, which is held. Forces were brought under 0.025 eV/Å. The charges from −2 to +2 were tried. The screened hybrid is a single point on HSE06's structure. It is r²SCAN with a share of exact exchange that follows the sheet's calculated screening, from 6% at short range to 100% at long range. Spin–orbit coupling is only in the values that name it, which are single points with any moment along the normal. Each listed charge's lowest state in the main cell was tested by our DFT code's search for lower electronic states. A charged cell is corrected to a lone defect by our own form of the dielectric-slab correction (after Komsa and others, Phys. Rev. X 4, 031044), with r²SCAN+rVV10's static polarisabilities and the far atoms' potentials. VASP 6.6.1 repeated r²SCAN+rVV10's structures as single points.", "lab_check_and_known_error": "This kind missed its lab check for levels, sites and ionisation energies, and passed it for the type of doping. The levels were measured by tunnelling in Mo and W dichalcogenides on substrates, while these sheets are free, and are themselves uncertain by 0.1 to 0.35 eV. With spin–orbit shifts added, HSE06's one-electron levels missed 21 measured depths by 0.30 eV on average (14% of the gap, against a mark of 10%), mostly by being shallower, and ordered 87% of clearly different pairs rightly. Its charge transition levels missed 12 by 0.29 eV (15%), the screened hybrid's by 0.27 (14%), and both ordered only 55% rightly. HSE06 had the measured type of doping in 24 of 26 cases, and the site, shape or spin in 10 of 14, some of them measured on thicker crystals, and two hosts' ionisation energies missed by 3% on average. Before doubtful measurements were set aside those were 25 of 29, 10 of 15 and, for three hosts, 6%. No formation energy was checked against a measurement. In r²SCAN+rVV10, and mostly in Mo and W dichalcogenides, a cell about twice as large moved formation energies and levels by 0.02 eV on average (under 1% of the mean energy or gap), though a shallow carrier's can move by 0.2. In that functional VASP repeated 49 formation energies to 0.02 eV on average (0.7% of their mean size), and 99 levels to under 0.01 eV (0.3% of the gap). In 59 cases from across this kind, a search with three times the starts found an HSE06 state that was over 0.1 eV lower (4% of a typical gap) at 10 of 195 charges, by up to 0.85 eV, though at none in a Mo or W dichalcogenide.", "definitions": "A defect counts as named while its guests stay near their sites and no other atom leaves its own by most of a bond. Other defects of the same atoms, such as swaps, weren't searched in full. Charge transition levels are thermodynamic, between the lowest shapes and spins found at each charge, and include the weakly screened energy of charging a sheet in vacuum. Of the band gaps, only the screened hybrid's and G₀W₀'s have that energy too, so a level just beyond another method's edge (a negative depth) can be inside a free sheet's gap. The screened hybrid's depths can be a few tenths of an eV too large, as its gap is mostly wider than G₀W₀'s and lacks spin–orbit coupling. A substrate or a dielectric would narrow the gap, and make donors and acceptors shallower. A carrier spreads over the cell if its mean weight on the outer half of the atoms is over 60% of that on all. A charge that is only such a carrier isn't counted, and a method that doesn't hold a charge has no value for its levels. A defect that is positive at mid-gap acts as a donor, and one that is negative as an acceptor, while a neutral one may still be a deep trap. There two charges are given where a level lies within 0.1 eV, and a neutral defect's spread carrier counts as given up. The screening length is 2π times the in-plane polarisability. One-electron levels are Kohn–Sham eigenvalues above that method's valence band, aligned by the far atoms with no charge correction. They're among the ten bands on either side of the last filled one, less those that spread over the cell. Without spin or spin–orbit coupling each holds two electrons. HSE06's solid reservoirs have r²SCAN+rVV10's cells, which are scaled to its own minimum unless they hold layers, chains or molecules. In a limit that is rich in one of the host's elements, the monolayer sets the other's, and no further compound is considered. A method in which the monolayer is unstable against its elements has no such limits. Heights count from the bent sheet, and nearest atoms are in Å from the defect's middle, with z along the normal. Moments are Hirshfeld's. A small v is a vacancy.", "notes": ["In HSE06 the level to the charge +2 lies well inside the valence band, and isn't listed.", "In HSE06 the charge -2 is stable over less than 0.15 eV, which is within the method's error."], "host_values": {"lattice_constants_Å": {"HSE06": [3.15], "r²SCAN+rVV10": [3.172], "rev-vdW-DF2": [3.17]}, "bonds_in_HSE06_Å": {"Mo–S": [2.39]}, "band_gap_eV": {"HSE06": 2.22, "screened hybrid": 2.75, "r²SCAN+rVV10": 1.77, "rev-vdW-DF2": 1.73, "r²SCAN+rVV10 with spin–orbit coupling": 1.73, "G₀W₀ from r²SCAN, on HSE06's structure": 2.49}, "valence_band_from_the_vacuum_eV": {"HSE06": -6.38, "screened hybrid": -6.66, "r²SCAN+rVV10": -6.16, "rev-vdW-DF2": -6.16, "r²SCAN+rVV10 with spin–orbit coupling": -6.12}, "static_screening_length_in_r²SCAN+rVV10_Å": 42.2, "formation_energy_eV_per_formula_unit": {"HSE06": -2.92, "r²SCAN+rVV10": -2.78, "rev-vdW-DF2": -2.68}}, "formation_energy_when_neutral_eV": {"from graphite and α-S": {"HSE06": 7.5, "r²SCAN+rVV10": 7.24, "rev-vdW-DF2": 7.08, "r²SCAN+rVV10 in VASP": 7.25}, "on the two limits": "They are lower bounds, since a guest's own compounds with the host's elements may form first, which can raise them by several eV.", "Mo-rich, with C from graphite": {"HSE06": 4.58, "r²SCAN+rVV10": 4.47, "rev-vdW-DF2": 4.4}, "S-rich, with C from graphite": {"HSE06": 7.5, "r²SCAN+rVV10": 7.24, "rev-vdW-DF2": 7.08}}, "energy_to_part_it_into_its_two_neutral_defects_eV": {"HSE06": 0.47, "r²SCAN+rVV10": 0.52, "rev-vdW-DF2": 0.4}, "charge_with_the_Fermi_level_at_mid_gap": {"HSE06": "0 or -1", "screened hybrid": "0 or -1", "r²SCAN+rVV10": "0 or -1", "rev-vdW-DF2": "0 or -1"}, "charges_stable_within_the_gap": {"HSE06": [0, -1, -2], "screened hybrid": [1, 0, -1, -2]}, "charge_transition_levels": [{"transition": "(+1/0)", "from_the_vacuum_eV": {"HSE06": -6.43, "screened hybrid": -6.42, "r²SCAN+rVV10": -6.39, "rev-vdW-DF2": -6.42, "r²SCAN+rVV10 with spin–orbit coupling": -6.38, "r²SCAN+rVV10 in VASP": -6.4}, "above_the_valence_band_eV": {"HSE06": -0.06, "screened hybrid": 0.24, "r²SCAN+rVV10": -0.23, "rev-vdW-DF2": -0.26, "r²SCAN+rVV10 with spin–orbit coupling": -0.26}, "below_the_conduction_band_eV": {"HSE06": 2.28, "screened hybrid": 2.52, "r²SCAN+rVV10": 2.0, "rev-vdW-DF2": 1.99, "r²SCAN+rVV10 with spin–orbit coupling": 1.99}}, {"transition": "(0/-1)", "from_the_vacuum_eV": {"HSE06": -5.32, "screened hybrid": -5.3, "r²SCAN+rVV10": -5.23, "rev-vdW-DF2": -5.24, "r²SCAN+rVV10 with spin–orbit coupling": -5.23, "r²SCAN+rVV10 in VASP": -5.24}, "above_the_valence_band_eV": {"HSE06": 1.06, "screened hybrid": 1.35, "r²SCAN+rVV10": 0.93, "rev-vdW-DF2": 0.92, "r²SCAN+rVV10 with spin–orbit coupling": 0.89}, "below_the_conduction_band_eV": {"HSE06": 1.16, "screened hybrid": 1.4, "r²SCAN+rVV10": 0.84, "rev-vdW-DF2": 0.8, "r²SCAN+rVV10 with spin–orbit coupling": 0.84}}, {"transition": "(-1/-2)", "from_the_vacuum_eV": {"HSE06": -4.24, "screened hybrid": -4.22, "r²SCAN+rVV10": -4.2, "rev-vdW-DF2": -4.22, "r²SCAN+rVV10 with spin–orbit coupling": -4.19, "r²SCAN+rVV10 in VASP": -4.2}, "above_the_valence_band_eV": {"HSE06": 2.14, "screened hybrid": 2.43, "r²SCAN+rVV10": 1.96, "rev-vdW-DF2": 1.94, "r²SCAN+rVV10 with spin–orbit coupling": 1.93}, "below_the_conduction_band_eV": {"HSE06": 0.09, "screened hybrid": 0.32, "r²SCAN+rVV10": -0.2, "rev-vdW-DF2": -0.21, "r²SCAN+rVV10 with spin–orbit coupling": -0.2}}], "agreement_of_the_methods": "HSE06, r²SCAN+rVV10 and rev-vdW-DF2 agree on the sign of the formation energy from the elements, and span 0.42 eV, or 6% of the largest. HSE06, screened hybrid, r²SCAN+rVV10 and rev-vdW-DF2 agree on its charge at mid-gap, though a level lies close to there. From the vacuum, the 4 functionals' (+1/0) levels span 0.04 eV, or 2% of HSE06's gap. From the vacuum, the 4 functionals' (0/-1) levels span 0.09 eV, or 4% of HSE06's gap. From the vacuum, the 4 functionals' (-1/-2) levels span 0.04 eV, or 2% of HSE06's gap.", "states": [{"charge": 1, "method": "HSE06", "net_spin_μB": 1, "structure": "One C lies 0.70 Å inwards from a site of S, with 1 C at 1.70 Å and 3 Mo at 2.00 and 2.02 (×2) Å. One C lies 0.70 Å inwards from a site of S, with 1 C at 1.70 Å and 3 Mo at 2.00 and 2.02 (×2) Å. The two sites are 3.10 Å apart, one above the other. The C and the other C are 1.70 Å apart.", "largest_moments_μB": ["Mo 0.32", "Mo 0.30", "Mo 0.10", "Mo 0.09", "Mo -0.06", "Mo -0.06"], "Bader_charges_e": ["C -0.81", "C -0.81"], "one_electron_levels_in_the_gap_eV": {"HSE06": ["0.69: up, empty, 46% on Mo, 32% on S, 22% on C", "0.53: down, empty, 66% on Mo, 27% on S, 7% on C", "0.80: down, empty, 48% on Mo, 34% on S, 17% on C"], "r²SCAN+rVV10 with spin–orbit coupling": ["0.13: empty", "0.38: empty", "0.45: empty"]}, "charge_correction_eV": 0.75, "nearest_atoms": ["C 0.00 0.00 0.85", "C 0.00 0.00 -0.85", "Mo 0.01 -1.81 0.00", "Mo -1.56 0.97 0.00", "Mo 1.56 0.96 0.00", "S -3.14 0.00 -1.54", "S -3.14 0.00 1.54", "S 3.15 0.00 1.54", "S 3.15 0.00 -1.54", "S -1.59 -2.71 -1.55", "S -1.59 -2.71 1.55", "S 1.60 -2.71 1.55", "S 1.60 -2.71 -1.55", "S 1.57 2.77 1.56", "S 1.57 2.77 -1.56", "S -1.56 2.77 1.56", "S -1.56 2.77 -1.56"], "next_states_found": [{"higher_by_eV": {"HSE06": 0.24}, "net_spin_μB": 3, "structure": "One C lies 0.74 Å inwards from a site of S, with 1 C at 1.63 Å and 3 Mo at 2.02 Å. One C lies 0.74 Å inwards from a site of S, with 1 C at 1.63 Å and 3 Mo at 2.02 Å. The two sites are 3.10 Å apart, one above the other. The C and the other C are 1.62 Å apart."}]}, {"charge": 0, "method": "HSE06", "net_spin_μB": 0, "structure": "One C lies 0.69 Å inwards from a site of S, with 1 C at 1.73 Å and 3 Mo at 2.01 Å. One C lies 0.69 Å inwards from a site of S, with 1 C at 1.73 Å and 3 Mo at 2.01 Å. The two sites are 3.10 Å apart, one above the other. The C and the other C are 1.73 Å apart.", "Bader_charges_e": ["C -0.81", "C -0.81"], "one_electron_levels_in_the_gap_eV": {"HSE06": ["0.08 (×2): filled, 69% on Mo, 26% on S, 5% on C", "0.87: empty, 46% on Mo, 34% on S, 21% on C"], "r²SCAN+rVV10 with spin–orbit coupling": ["0.01 (×2): filled", "0.08 (×2): filled", "0.54 (×2): empty"]}, "nearest_atoms": ["C 0.00 0.00 0.87", "C 0.00 0.00 -0.86", "Mo 0.00 -1.82 0.00", "Mo -1.57 0.91 0.00", "Mo 1.57 0.91 0.00", "S -3.15 -0.02 -1.55", "S -1.56 2.74 1.55", "S -1.56 2.74 -1.55", "S 1.56 2.74 -1.55", "S -1.59 -2.72 -1.55", "S 1.59 -2.72 -1.55", "S 3.15 -0.02 1.55", "S 3.15 -0.02 -1.55", "S 1.56 2.74 1.55", "S -3.16 -0.02 1.55", "S -1.59 -2.72 1.55", "S 1.59 -2.72 1.55"], "next_states_found": [{"higher_by_eV": {"HSE06": 0.21}, "net_spin_μB": 2, "structure": "One C lies 0.72 Å inwards from a site of S, with 1 C at 1.66 Å and 3 Mo at 2.00 and 2.03 (×2) Å. One C lies 0.72 Å inwards from a site of S, with 1 C at 1.66 Å and 3 Mo at 2.00 and 2.03 (×2) Å. The two sites are 3.10 Å apart, one above the other. The C and the other C are 1.66 Å apart."}]}, {"charge": -1, "method": "HSE06", "net_spin_μB": 1, "structure": "One C lies 0.71 Å inwards from a site of S, with 1 C at 1.68 Å and 3 Mo at 2.02 Å. One C lies 0.71 Å inwards from a site of S, with 1 C at 1.68 Å and 3 Mo at 2.02 Å. The two sites are 3.10 Å apart, one above the other. The C and the other C are 1.68 Å apart.", "largest_moments_μB": ["C 0.17", "C 0.17"], "Bader_charges_e": ["C -0.83", "C -0.82"], "one_electron_levels_in_the_gap_eV": {"HSE06": ["0.18 (×2): up, filled, 68% on Mo, 27% on S, 5% on C", "0.53: up, filled, 48% on Mo, 34% on S, 18% on C", "0.27 (×2): down, filled, 67% on Mo, 27% on S, 6% on C", "1.21: down, empty, 40% on Mo, 33% on S, 27% on C"], "r²SCAN+rVV10 with spin–orbit coupling": ["0.13: filled", "0.20 (×2): filled", "0.26: filled", "0.53: filled", "0.83: empty"]}, "charge_correction_eV": 0.76, "nearest_atoms": ["C 0.00 0.00 0.84", "C 0.00 0.00 -0.84", "Mo 0.00 -1.83 0.00", "Mo -1.59 0.92 0.00", "Mo 1.59 0.92 0.00", "S -1.57 2.73 1.56", "S 1.58 -2.72 1.56", "S 3.15 0.00 1.56", "S -1.57 2.73 -1.56", "S 1.58 -2.72 -1.56", "S 3.15 0.00 -1.56", "S 1.57 2.73 1.56", "S 1.57 2.73 -1.56", "S -3.15 0.00 1.56", "S -3.15 0.00 -1.56", "S -1.58 -2.72 1.56", "S -1.58 -2.72 -1.56"]}, {"charge": -2, "method": "HSE06", "net_spin_μB": 0, "structure": "One C lies 0.74 Å inwards from a site of S, with 1 C at 1.63 Å and 3 Mo at 2.01 Å. One C lies 0.74 Å inwards from a site of S, with 1 C at 1.63 Å and 3 Mo at 2.01 Å. The two sites are 3.10 Å apart, one above the other. The C and the other C are 1.62 Å apart.", "Bader_charges_e": ["C -0.87", "C -0.87"], "one_electron_levels_in_the_gap_eV": {"HSE06": ["0.39 (×2): filled, 67% on Mo, 27% on S, 6% on C", "0.89: filled, 41% on Mo, 33% on S, 26% on C"], "r²SCAN+rVV10 with spin–orbit coupling": ["0.34 (×2): filled", "0.40 (×2): filled", "0.86 (×2): filled"]}, "charge_correction_eV": 3.07, "nearest_atoms": ["C 0.00 0.00 0.81", "C 0.00 0.00 -0.81", "Mo 0.00 -1.84 0.00", "Mo -1.60 0.92 0.00", "Mo 1.60 0.92 0.00", "S -1.58 2.72 1.57", "S -1.58 2.72 -1.57", "S 1.56 -2.72 1.57", "S 1.56 -2.72 -1.57", "S 3.14 0.01 1.57", "S 3.14 0.01 -1.57", "S 1.58 2.72 1.57", "S -3.14 0.01 1.57", "S -3.14 0.01 -1.57", "S -1.56 -2.72 1.57", "S -1.56 -2.72 -1.57", "S 1.58 2.72 -1.57"]}], "lowest_neutral_shapes_of_the_search": [{"method": "r²SCAN+rVV10, roughly, in the small cell", "above_the_lowest_eV": 0.0, "net_spin_μB": 0, "structure": "One C lies 0.70 Å inwards from a site of S, with 1 C at 1.71 Å and 3 Mo at 2.02 Å. One C lies 0.70 Å inwards from a site of S, with 1 C at 1.71 Å and 3 Mo at 2.02 Å. The two sites are 3.12 Å apart, one above the other. The C and the other C are 1.72 Å apart."}, {"method": "r²SCAN+rVV10, roughly, in the small cell", "above_the_lowest_eV": 1.89, "net_spin_μB": 0, "structure": "One C lies 1.44 Å inwards and 1.33 Å sideways from a site of S, with 1 C at 1.41 Å and 3 Mo at 1.88, 1.97 and 2.29 Å. From it, that site's other neighbours are 1 Mo at 3.21 Å. One C lies 1.11 Å inwards and 0.06 Å sideways from a site of S, with 1 C at 1.41 Å and 3 Mo at 1.95, 2.06 and 2.21 Å. The two sites are 3.12 Å apart, one above the other. The C and the other C are 1.40 Å apart."}, {"method": "r²SCAN+rVV10, roughly, in the small cell", "above_the_lowest_eV": 2.21, "net_spin_μB": 0, "structure": "One S lies 0.17 Å outwards and 1.17 Å sideways from a site of S, with 1 C at 1.93 Å and 2 Mo at 2.32 and 2.58 Å. From it, that site's other neighbours are 1 Mo at 3.41 Å. One C lies 0.62 Å inwards and 0.26 Å sideways from a site of S, with 1 C at 1.59 Å, 1 S at 1.93 Å and 3 Mo at 2.15 Å. One C lies 0.91 Å inwards and 0.17 Å sideways from a site of S, with 1 C at 1.59 Å and 3 Mo at 1.97, 2.00 and 2.09 Å. The C and the other C are 1.60 Å apart."}], "run_times": ["r²SCAN+rVV10 single point in our DFT code (48 atoms): 16 s on 4 vCPUs (AMD EPYC).", "r²SCAN+rVV10 rough relaxations of the search, up to eight in turn, in our DFT code, 16 runs (48 atoms): 28 to 841 s each on 4 vCPUs (AMD EPYC 9755).", "relaxations with a learned potential, and not DFT (48 atoms): 7 s on one shared H100.", "relaxations with the learned potential PET-MAD, and not DFT (48 atoms): 76 s on 16 vCPUs (Intel Xeon).", "r²SCAN+rVV10 single point in our DFT code, 7 runs (108 atoms): 25 to 103 s each on 16 vCPUs (AMD EPYC, AMD EPYC 9755, Intel Xeon Platinum 8259CL).", "r²SCAN+rVV10 relaxation in our DFT code, 8 runs (108 atoms): 72 to 207 s each on 16 vCPUs (AMD EPYC 9755, Intel Xeon 6975P-C).", "HSE06 single point in our DFT code (108 atoms): 13 s on one H200.", "HSE06 relaxation in our DFT code, 7 runs (108 atoms): 11 to 22 s each on one H100.", "HSE06 search for a lower electronic state in our DFT code, 5 runs (108 atoms): 29 to 64 s each on one H100.", "r²SCAN+rVV10 search for a lower electronic state in our DFT code, 5 runs (108 atoms): 264 to 499 s each on 16 vCPUs (AMD EPYC 9755).", "screened hybrid single point in our DFT code (108 atoms): 22 s on one H200.", "screened hybrid single point with a search for a lower electronic state in our DFT code, 5 runs (108 atoms): 31 to 90 s each on one H100.", "rev-vdW-DF2 single point in our DFT code (108 atoms): 21 s on 16 vCPUs (AMD EPYC).", "rev-vdW-DF2 relaxation with a search for a lower electronic state in our DFT code, 5 runs (108 atoms): 63 to 215 s each on 16 vCPUs (AMD EPYC 9755, Intel Xeon 6975P-C).", "r²SCAN+rVV10 spin–orbit single point in our DFT code (108 atoms): 10 s on one H200.", "r²SCAN+rVV10 spin–orbit single point with a search for a lower electronic state in our DFT code, 5 runs (108 atoms): 15 to 33 s each on one H100."]}